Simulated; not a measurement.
{"formula": "Sc2Ni3Rh3", "space_group": "Pmmm", "property": "optical response and colour of a metal", "method": {"name": "r²SCAN", "program": "dft", "known_error": "In our tests on 21 metals, its reflectance near 633 nm missed the measured one by 4 percentage points in the median, but by 19 to 28 in copper, TiN and AuAl₂, and in an earlier test by 38 in VN."}, "notes": ["The spectrum is that of independent particles, without local fields or spin–orbit coupling. The free electrons' damping isn't calculated, but taken as 0.1 eV. The transitions between bands are smeared by 0.1 eV, and their lifetimes, which would smooth peaks and dips, are left out.", "A reflectance is a flat surface's at normal incidence, and the colour is that of its mirror reflection in daylight. They and ε are means over polarisations. The film is free-standing and has that mean ε, and the sunlight is AM1.5G. The sphere is far smaller than the wavelength, and a value for a range is a mean over photon energy. The dip is the lowest clear local minimum from 390 to 750 nm, and its place is only rough.", "These are the figures of the magnetic order that is given, and can change much with that order. The plasma energy and colour can be far off if the moments are false.", "The lowest plasmon is taken as the first energy at which ε₁ rises through zero with an ε₂ under 2, or under 5 if that zero is sharp. The strongest peak of energy loss can lie far higher. Over 8 eV ε₁ often grazes zero, so the plasmon can be many eV wide, and another zero could have counted. Its energy hasn't been tested against measurement.", "The remaining notes are on the crystal's structure and ground state.", "r²SCAN can give a metal moments that are too large, or that the real one lacks, and can choose the wrong order."], "structure": {"cell": {"a": 3.831, "b": 3.883, "c": 7.393}, "sites": [["Sc", "2q", 0, 0, 0.248], ["Ni", "1e", 0, 0.5, 0], ["Ni", "2t", 0.5, 0.5, 0.2436], ["Rh", "1b", 0.5, 0, 0], ["Rh", "1d", 0.5, 0, 0.5], ["Rh", "1g", 0, 0.5, 0.5]], "relaxed_in": "r²SCAN", "starting_structure": "a calculated one from the Alexandria database"}, "values": {"unscreened_plasma_energy_of_free_electrons_eV": 4.51, "least_unscreened_plasma_energy_over_polarisations_eV": 4.27, "polarisation_of_plasmon_and_onset": "none, as they are those of the mean ε", "lowest_plasmon_eV": 10.81, "interband_onset_eV": null, "reflectance_percent": {"450 nm": 58, "550 nm": 56, "633 nm": 53, "650 nm": 53}, "permittivity_at_633_nm": {"ε1": 3.5, "ε2": 22}, "dip_in_reflectance": {"wavelength_nm": 650, "reflectance_percent": 53}, "interband_ε2": {"0.5 eV": 46, "0.75 eV": 48, "1 eV": 49, "1.25 eV": 41, "1.5 eV": 24, "2 eV": 22, "3 eV": 18, "5 eV": 8.3}, "colour_CIELAB": {"L*": 79, "a*": -1, "b*": -2, "C*": 2}, "sunlight_absorbed_by_an_opaque_piece_percent": 39, "daylight_through_a_10_nm_film_percent": 19, "width_of_hyperbolic_range_eV": 0.0, "absorption_of_a_small_sphere_in_water_um2_per_um3": {"400 to 700 nm": 12, "700 to 1350 nm": 4.7}, "mean_interband_ε2_from_800_to_2500_nm": 42}, "ground_state": {"method": "r²SCAN", "program": "dft", "energy_above_hull_meV_per_atom": 55, "magnetic_order": "ferromagnetic"}, "notes_on_the_results": {"notes": ["The free electrons' plasma energy is 4.51 eV (4.6 along a, 4.6 along b and 4.3 along c). The mean ε₁ first rises through zero at 1.78 eV, but with an ε₂ of 20 that is too damped to count as a plasmon. The lowest zero that is sharp, or has little loss, is the plasmon at 10.81 eV.", "The mean ε₂ of the transitions between bands is already over 1 at 0.3 eV, the lowest energy that is looked at, so no onset is given. A clear window, in which it stays under 1 just above the plasmon, is looked for only where the plasmon lies under 5 eV.", "At 633 nm, by axis, ε is 3.1 + 25i along a, −1.1 + 20i along b and 8.6 + 21i along c. Depending on the polarisation, it reflects 55% along a, 55% along b and 49% along c, a contrast of 6 points.", "The absorption of a small sphere of it in water has no strong, clear peak between 0.5 and 5 eV, but rises to 63 μm² per μm³ by 5 eV. The sphere's plasmon needs ε₁ near −3.5 and a small ε₂.", "From 2.09 eV to 2.82 eV, ε₁ is negative for one polarisation and positive for another, and that is the widest of several such stretches. But to count as hyperbolic it has to be larger in size than ε₂ in both, and no such range is 0.05 eV wide. Within that stretch it comes nearest at 2.58 eV, where ε is −1.3 + 20i along a, −4.0 + 22i along b and 4.8 + 26i along c."]}, "run_times": {"this_property": ["r²SCAN single point with independent-particle optics (8 atoms, 800 k-points, 400-point k-mesh for the optics, 141 bands, k·p interpolation between the k-points, spin-polarised): 70 s on 16 vCPUs (AMD EPYC)."]}}